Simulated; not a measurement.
{"formula": "Hf3Zr3FeAl2", "space_group": "P-62m", "property": "orbital make-up of the electronic states", "method": {"name": "r²SCAN, with Löwdin's projections of the states", "program": "our DFT code", "known_error": "In our tests on 61 crystals, our DFT code and VASP agreed within 0.05 eV on a centre and 1 point on a share nine times in ten, but another choice of orbitals often changes a share by 10 to 60% of itself, and typically moves a centre by 0.1 eV, or by 0.3 for an early metal's d and 0.7 for a metal's p."}, "notes": ["Our DFT code projects the states on free atoms' orbitals, made orthogonal by Löwdin's method, and our own script averages over energy, so counts and shares are approximate.", "A shell's centre is the mean energy of the middle 80% of its filled states, over all its element's atoms, and its marks are the means around their 10% and 90% points. Its count includes its share of the bonds, so a formally empty shell has one too.", "Energies are from the Fermi level, and states are counted down to −12 eV, or −17 for Hf 5d, Zr 4d and Al 3p. A shell may have gaps between its marks, so its centre is a mean and needn't be a level. Weight in a distant band can pull a mark far out, and the centre too.", "Densities of states are of both spins, and are converged to about 5%, except beside narrow peaks and in dips. Those at the Fermi level are averaged over about 0.1 eV, so beside a steep edge they take in its tail.", "The rest of the states lies in shells that aren't named, such as most elements' outer s, or in no orbital, as between the atoms. Most metals' empty p shells aren't projected on, so their neighbours' counts and shares take in part of that weight.", "These states are calculated without spin–orbit coupling, which would split Hf 5d.", "The remaining notes are on the crystal's structure and ground state.", "r²SCAN puts the magnetic metals Cr, Fe and Co too low in energy beside many of their compounds, so one that has been made can seem unstable, most of all where that element is among its competing phases.", "r²SCAN can give a metal moments that are too large, or that the real one lacks, and can choose the wrong order."], "values": {"filled_shells": {"Hf 5d": {"electrons_per_atom": 3.0, "centre_eV": -1.53, "lower_mark_eV": -3.9, "upper_mark_eV": -0.3}, "Zr 4d": {"electrons_per_atom": 3.1, "centre_eV": -1.65, "lower_mark_eV": -3.5, "upper_mark_eV": -0.4}, "Fe 3d": {"electrons_per_atom": 6.9, "centre_eV": -1.95, "lower_mark_eV": -3.0, "upper_mark_eV": -0.8}, "Al 3p": {"electrons_per_atom": 2.4, "centre_eV": -2.23, "lower_mark_eV": -5.0, "upper_mark_eV": -0.6}}, "states_at_the_fermi_level_per_eV_per_atom": 0.95, "mean_states_per_eV_per_atom_in_ranges_from_the_fermi_level": {"−1.5 to 0 eV": 1.16, "−0.3 to 0 eV": 0.88, "0 to 0.3 eV": 0.91, "0 to 1.5 eV": 0.71}, "shares_at_the_fermi_level_percent": {"Hf 5d": 41, "Zr 4d": 28, "Fe 3d": 8, "Al 3p": 7, "the rest": 15}, "states_at_the_fermi_level_per_eV_per_atom_of_its_element": {"Hf 5d": 1.18, "Zr 4d": 0.79, "Fe 3d": 0.7, "Al 3p": 0.32}}, "structure": {"cell": {"a": 7.917, "c": 3.288}, "sites": [["Hf", "3f", 0.3944, 0, 0], ["Zr", "3g", 0.7466, 0, 0.5], ["Fe", "1a", 0, 0, 0], ["Al", "2d", "1/3", "2/3", 0.5]], "relaxed_in": "r²SCAN", "starting_structure": "a calculated one from the Open Quantum Materials Database"}, "ground_state": {"method": "r²SCAN", "program": "our DFT code", "energy_above_hull_meV_per_atom": 65, "magnetic_order": "antiferromagnetic"}, "notes_on_the_results": {"notes": ["Within 1.5 eV of the Fermi level the density of states, per eV and atom and averaged over about 0.1 eV, is highest (1.85) at −1.05 eV. It stays above half of that from −1.53 to −0.83 eV, which reaches beyond those 1.5 eV. Within 1.5 eV of the Fermi level it is lowest (0.60) at +0.55 eV."]}, "run_times": {"this_property": ["Our DFT code, r²SCAN single point with density of states (18 atoms, 165 k-points, 900-point k-mesh for the density of states, spin-polarised): 2.5 min on 16 vCPUs (AMD EPYC)."]}}